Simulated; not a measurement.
{"formula": "La3U2O10", "space_group": "P1", "property": "orbital make-up of the electronic states", "method": {"name": "r²SCAN+U (U = 1 eV on uranium), with Löwdin's projections of the states", "program": "dft", "known_error": "We haven't tested it with a U on an f shell, and without a U another choice of orbitals often changes a share by 10 to 60% of itself, and typically moves a centre by 0.1 eV, or by 0.3 for an early metal's d and 0.7 for a metal's p."}, "notes": ["The DFT code projects the states on free atoms' orbitals, made orthogonal by Löwdin's method, and our own script averages over energy, so counts and shares are approximate.", "A shell's centre is the mean energy of the middle 80% of its filled states, over all its element's atoms, and its marks are the means around their 10% and 90% points. Its count includes its share of the bonds, so a formally empty shell has one too.", "What a shell has below the lowest energy that is counted, as in the 2s bands of N, O and F, is left out, so its count can be short.", "Energies are from the valence-band top, and states are counted down to −12 eV. A shell may have gaps between its marks, so its centre is a mean and needn't be a level. Weight in a distant band can pull a mark far out, and the centre too.", "The U lowers the filled states of the shell that it acts on and raises the empty ones, so these figures depend on its size.", "In reality the 5f states of U are much changed by spin–orbit coupling and by correlation, which are left out, so their figures are only a rough guide.", "The shares of the highest filled and the lowest empty state are means over any states that are degenerate with them. Those within 0.3 eV can differ, since a flatter band nearby can outweigh that state.", "The rest of the states lies in shells that aren't named, such as most elements' outer s, or in no orbital, as between the atoms. Most metals' empty p shells aren't projected on, so their neighbours' counts and shares take in part of that weight.", "The d shells of La and U are wide enough to take in part of the neighbours' states, so their weight in the filled states can be too high.", "The f shell of La is empty in the free atom, so its count is mixed in from other states, and its weight in the filled states depends much on the projection.", "The remaining notes are on the crystal's structure and ground state.", "The ground state's moments on uranium are the spins alone, without the orbital moments that spin–orbit coupling brings. The real moments on uranium, and their order, may be quite different, or they may vanish.", "In our tests on UO₂, CeO₂ and CeF₃, the gap in r²SCAN+U was about 1 to 3 eV too narrow (against the measured gaps in Chen and Kaltsoyannis, J. Phys. Chem. C 126, 11426, 2022; Lukens et al., Chemical Science, 2023; and Itoh et al., Journal of Luminescence, 2009).", "With spin–orbit coupling a gap in r²SCAN+U is usually too narrow, so it needn't be nearer the real one than the gap without.", "r²SCAN+U can choose the wrong magnetic order, or give one to a crystal that really has none.", "With a U, an order of the f orbitals can distort a crystal far more than it really does."], "caution": "The crystal's structure or ground state is in some doubt; see the notes after the results.", "structure": {"cell": {"a": 6.865, "b": 7.735, "c": 8.713, "alpha": 101.8, "beta": 97.37, "gamma": 106.8}, "sites": [["La", "1a", 0, 0, 0], ["La", "1a", 0.0009, 0.5015, 0.0011], ["La", "1a", 0.2024, 0.3996, 0.3967], ["La", "1a", 0.3933, 0.8004, 0.801], ["La", "1a", 0.6143, 0.2055, 0.2044], ["La", "1a", 0.8026, 0.6064, 0.6057], ["U", "1a", 0.203, 0.9062, 0.4041], ["U", "1a", 0.403, 0.3049, 0.8032], ["U", "1a", 0.6046, 0.7021, 0.204], ["U", "1a", 0.8024, 0.1016, 0.6017], ["O", "1a", 0.0498, 0.7294, 0.8472], ["O", "1a", 0.062, 0.2278, 0.8209], ["O", "1a", 0.1564, 0.6995, 0.5271], ["O", "1a", 0.1585, 0.159, 0.5475], ["O", "1a", 0.2593, 0.0967, 0.2662], ["O", "1a", 0.2758, 0.6635, 0.2477], ["O", "1a", 0.3559, 0.5473, 0.9469], ["O", "1a", 0.3631, 0.1081, 0.9394], ["O", "1a", 0.4327, 0.0382, 0.6405], ["O", "1a", 0.4434, 0.5017, 0.6641], ["O", "1a", 0.5594, 0.9687, 0.3772], ["O", "1a", 0.5614, 0.5016, 0.3407], ["O", "1a", 0.6365, 0.8987, 0.0659], ["O", "1a", 0.6416, 0.4409, 0.0431], ["O", "1a", 0.7196, 0.3464, 0.7555], ["O", "1a", 0.7425, 0.901, 0.7384], ["O", "1a", 0.8565, 0.3129, 0.4742], ["O", "1a", 0.8684, 0.8509, 0.4533], ["O", "1a", 0.9487, 0.7763, 0.1806], ["O", "1a", 0.9566, 0.273, 0.1547]], "relaxed_in": "r²SCAN+U (U = 1 eV on uranium)", "starting_structure": "a calculated one from the Alexandria database"}, "values": {"filled_shells": {"La 5d": {"electrons_per_atom": 1.1, "centre_eV": -3.51, "lower_mark_eV": -4.8, "upper_mark_eV": -2.0}, "La 4f": {"electrons_per_atom": 0.2, "centre_eV": -2.36, "lower_mark_eV": -3.9, "upper_mark_eV": -1.5}, "U 6d": {"electrons_per_atom": 1.5, "centre_eV": -4.34, "lower_mark_eV": -5.1, "upper_mark_eV": -2.7}, "U 5f": {"electrons_per_atom": 2.4, "centre_eV": -2.36, "lower_mark_eV": -3.9, "upper_mark_eV": -0.1}, "O 2p": {"electrons_per_atom": 4.6, "centre_eV": -2.99, "lower_mark_eV": -4.7, "upper_mark_eV": -1.6}}, "shares_within_0.3_eV_of_the_valence_band_top_percent": {"U 5f": 84, "O 2p": 14, "the rest": 1}, "shares_within_0.3_eV_of_the_conduction_band_bottom_percent": {"U 5f": 90, "O 2p": 8, "the rest": 1}, "shares_of_the_highest_filled_state_percent": {"U 5f": 81, "O 2p": 16, "the rest": 2}, "shares_of_the_lowest_empty_state_percent": {"U 5f": 92, "O 2p": 5, "the rest": 2}, "other_spins_edge_below_the_valence_band_top_eV": 1.22, "other_spins_edge_above_the_conduction_band_bottom_eV": 0.1, "top_and_bottom_have_opposite_spins": false}, "ground_state": {"method": "r²SCAN+U", "program": "dft", "energy_above_hull_meV_per_atom": 0, "magnetic_order": "ferromagnetic", "kind_of_order_is_decided_in_this_method": false}, "notes_on_the_results": {"notes": ["The remaining notes are on the crystal's structure and ground state.", "The crystal's relaxation began in space group P-1 with 30 atoms in the primitive cell, and didn't keep that symmetry.", "The magnetic order is undecided, since the lowest states are too close to rank with confidence.", "The electrons with a U may settle in several states, and this is the lowest that a search found in this cell."]}, "run_times": {"this_property": ["r²SCAN+U single point with density of states (30 atoms, 48 k-points, 504-point k-mesh for the density of states, spin-polarised): 25 min on 16 vCPUs (Intel Xeon)."]}}